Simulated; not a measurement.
{"formula": "Y2PtGa3", "space_group": "Fmmm", "property": "optical response and colour of a metal", "method": {"name": "r²SCAN", "program": "dft", "known_error": "In our tests on 21 metals, its reflectance near 633 nm missed the measured one by 4 percentage points in the median, but by 19 to 28 in copper, TiN and AuAl₂, and in an earlier test by 38 in VN."}, "notes": ["The spectrum is that of independent particles, without local fields or spin–orbit coupling. The free electrons' damping isn't calculated, but taken as 0.1 eV. The transitions between bands are smeared by 0.1 eV, and their lifetimes, which would smooth peaks and dips, are left out.", "A reflectance is a flat surface's at normal incidence, and the colour is that of its mirror reflection in daylight. They and ε are means over polarisations. The film is free-standing and has that mean ε, and the sunlight is AM1.5G. The sphere is far smaller than the wavelength, and a value for a range is a mean over photon energy. The dip is the lowest clear local minimum from 390 to 750 nm, and its place is only rough.", "The lowest plasmon is taken as the first energy at which ε₁ rises through zero with an ε₂ under 2, or under 5 if that zero is sharp. The strongest peak of energy loss can lie far higher. Over 8 eV ε₁ often grazes zero, so the plasmon can be many eV wide, and another zero could have counted. Its energy hasn't been tested against measurement."], "values": {"unscreened_plasma_energy_of_free_electrons_eV": 4.06, "least_unscreened_plasma_energy_over_polarisations_eV": 3.14, "polarisation_of_plasmon_and_onset": "along a", "lowest_plasmon_eV": 13.83, "interband_onset_eV": null, "reflectance_percent": {"450 nm": 41, "550 nm": 49, "633 nm": 53, "650 nm": 53}, "permittivity_at_633_nm": {"ε1": -0.86, "ε2": 18}, "dip_in_reflectance": {"wavelength_nm": 400, "reflectance_percent": 40}, "interband_ε2": {"0.5 eV": 49, "0.75 eV": 35, "1 eV": 18, "1.25 eV": 17, "1.5 eV": 16, "2 eV": 17, "3 eV": 10, "5 eV": 9.6}, "plasmonic_quality_−ε1/ε2_at_633_nm": 0.05, "colour_CIELAB": {"L*": 76, "a*": 1, "b*": 8, "C*": 8}, "sunlight_absorbed_by_an_opaque_piece_percent": 43, "daylight_through_a_10_nm_film_percent": 31, "width_of_hyperbolic_range_eV": 0.0, "absorption_of_a_small_sphere_in_water_um2_per_um3": {"400 to 700 nm": 19, "700 to 1350 nm": 6.2}, "mean_interband_ε2_from_800_to_2500_nm": 25}, "structure": {"cell": {"a": 7.346, "b": 8.738, "c": 15.114}, "sites": [["Y", "8f", 0.25, 0.25, 0.25], ["Y", "8g", 0.2394, 0, 0], ["Pt", "8i", 0, 0, 0.1668], ["Ga", "8i", 0, 0, 0.3339], ["Ga", "16m", 0, 0.249, 0.4169]], "relaxed_in": "r²SCAN", "starting_structure": "a guess, made by putting other elements into a known structure and scaling its cell"}, "ground_state": {"method": "r²SCAN", "program": "dft", "energy_above_hull_meV_per_atom": 31, "magnetic_order": "none"}, "notes_on_the_results": {"notes": ["The free electrons' plasma energy is 4.06 eV (5.1 along a, 3.6 along b and 3.1 along c). The plasmon is given for light polarised along a, where the crystal conducts best. That polarisation's ε₁ first rises through zero at 3.16 eV, but with an ε₂ of 9.1 that is too damped to count as a plasmon. The lowest zero that is sharp, or has little loss, is the plasmon at 13.83 eV.", "For light polarised along a, the ε₂ of the transitions between bands is already over 1 at 0.3 eV, the lowest energy that is looked at, so no onset is given. A clear window, in which it stays under 1 just above the plasmon, is looked for only where the plasmon lies under 5 eV.", "At 633 nm, by axis, ε is −2.1 + 8.6i along a, 0.72 + 24i along b and −1.2 + 22i along c. Depending on the polarisation, it reflects 46% along a, 56% along b and 56% along c, a contrast of 11 points by the unrounded values.", "The absorption of a small sphere of it in water has no strong, clear peak between 0.5 and 5 eV, but rises to 54 μm² per μm³ by 5 eV. The sphere's plasmon needs ε₁ near −3.5 and a small ε₂.", "From 3.35 eV to 4.38 eV, ε₁ is negative for one polarisation and positive for another, and that is the widest of several such stretches. But to count as hyperbolic it has to be larger in size than ε₂ in both, and no such range is 0.05 eV wide. Within that stretch it comes nearest at 3.93 eV, where ε is −1.5 + 8.1i along a, 2.5 + 14i along b and 2.1 + 13i along c."]}, "run_times": {"this_property": ["r²SCAN single point with independent-particle optics (12 atoms, 256 k-points, 181 bands, k·p interpolation between the k-points): 4.1 min on 4 vCPUs (Intel Xeon)."]}}